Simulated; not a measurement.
{"formula": "Rb2PtF8", "space_group": "C2/m", "property": "electric field gradients and quadrupole couplings", "method": {"name": "r²SCAN", "program": "dft", "known_error": "In our tests on 74 crystals, none a known magnet or with a U, 83 quadrupole couplings lay typically 10% from the measured ones, but small ones can be far off, and in four salts with nearly degenerate d orbitals Fe's Mössbauer splittings were mostly 1.6 to 3 times too large."}, "notes": ["The gradients are for atoms at rest. Vzz is the tensor's principal value of largest size. A coupling is the size of eQVzz/h, for the isotope's tabulated quadrupole moment Q (Stone, IAEA, INDC(NDS)-0833, 2021). A site's number counts its element's sites in the structure's order.", "Spin–orbit coupling is left out, which can move the gradients at and beside Pt. In our tests it moved some heavy elements' by next to nothing, and Bi's in Bi₂Se₃ by over half.", "The gradients are those of the magnetic state, whose order, uneven filling of the orbitals or slight distortion can give a site a gradient or an asymmetry that the structure's symmetry forbids. Where it makes a site's atoms differ, the largest is given. An NQR line leaves out the hyperfine field of that order, which would split it.", "The remaining notes are on the crystal's structure and ground state.", "The magnetic orders were compared without spin–orbit coupling, which is strong on Pt, and can change which is lowest.", "r²SCAN can choose the wrong magnetic order, or give one to a crystal that really has none."], "caution": "The crystal's structure or ground state is in some doubt; see the notes after the results.", "structure": {"cell": {"a": 11.564, "b": 8.287, "c": 5.065, "beta": 113.6}, "sites": [["Rb", "4i", 0.3288, 0, 0.7021], ["Pt", "2a", 0, 0, 0], ["F", "4i", 0.0964, 0, 0.7776], ["F", "4i", 0.4334, 0, 0.3029], ["F", "8j", 0.111, 0.1595, 0.2426]], "relaxed_in": "r²SCAN", "starting_structure": "a calculated one from the Alexandria database"}, "values": {"sites": {"Rb": {"Vzz_1e21_V_per_m2": -3.73, "asymmetry": 0.65, "Vzz_axis": "at 23° to its shortest bond (to F)", "isotope": "87Rb", "quadrupole_coupling_size_MHz": 12.1, "highest_NQR_line_MHz": 6.44}, "Pt": {"Vzz_1e21_V_per_m2": null}, "F1": {"Vzz_1e21_V_per_m2": 20.6, "asymmetry": 0.59}, "F2": {"Vzz_1e21_V_per_m2": 25.9, "asymmetry": 0.06}, "F3": {"Vzz_1e21_V_per_m2": 22.6, "asymmetry": 0.18}}}, "ground_state": {"method": "r²SCAN", "program": "dft", "energy_above_hull_meV_per_atom": 41, "magnetic_order": "antiferromagnetic", "kind_of_order_is_decided_in_this_method": false}, "notes_on_the_results": {"notes": ["In 10²¹ V/m², Vzz comes out as −40.4 (asymmetry 0.19) at Pt. That isn't given as a value, since it's what is left of large parts that cancel, on which our codes have disagreed.", "The remaining notes are on the crystal's structure and ground state.", "Started from a learned potential's guess instead, DFT relaxes the crystal into another form, with space group C2/m and 17.62 Å³ per atom, which is 17 meV per atom lower, and which the energy above the hull doesn't count.", "Without a U, the gap in r²SCAN of a compound with moments on an open d shell can be several times too narrow.", "By the formula's charges, its Pt has four 5d electrons, and in an octahedron spin–orbit coupling usually leaves such an ion with no moment (J = 0). So the real crystal may well have no moments on Pt, and no order of them. In our tests K₂OsBr₆ and Ba₂YIrO₆ kept their moments even with the coupling, though both are really non-magnetic (Warzanowski et al., doi:10.1103/PhysRevB.108.125120, 2023; and Hammerath et al., arXiv:1707.06027, 2017)."]}, "run_times": {"this_property": ["r²SCAN single point with electric field gradients (22 atoms, 96 k-points, spin-polarised): 65 s on 16 vCPUs (Intel Xeon)."]}}